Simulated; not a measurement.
{"step": "CH3CH(CH3)OH* → CH3CH(CH3)O* + H*", "covered_by": "cymene*, 1 in the cell, or 0.6 a nm²", "abbreviations": {"cymene": "p-cymene, C10H14"}, "face": "Ru(0001)", "about": "Part of a network of reactions for the thermal atomic layer deposition of Ru on itself. The slab was cut from the crystal at rev-vdW-DF2's lattice (a = 2.711, c = 4.276 Å), and is 6.4 Å thick, with its lowest 50% of atoms held. In rev-vdW-DF2's tests of this slab with Cl, CO and an adatom, a finer k-mesh than the energies' moved an energy of adsorption by up to 0.01 eV (0.5%), a wider cell (where the site was the same) by 0.01 eV (0.6%), and more held layers by 0.07 eV (3.3%), where the percentages are of those energies' mean size.", "method": "Plane-wave PAW DFT in our DFT code. rev-vdW-DF2 made the structures and vibrations, from starts that learned potentials proposed, and r²SCAN+rVV10, optB88-vdW and RPBE are single points on those structures. optB88-vdW is close kin to rev-vdW-DF2, so their agreement shows little. RPBE has no dispersion, so it binds large fragments too weakly, to the slab and to each other. A star marks what is adsorbed. Energies are electronic, with no zero-point energy unless they say so. PET-MAD ran with D3 dispersion. The slab is Ru100, with its lowest 50 atoms held, in a cell of 1.59 nm² by 25 Å, with a dipole correction. Its k-mesh is 2×2 shifted for structures and 3×3 shifted for energies, which are extrapolated from a Gaussian smearing of 0.2 eV. Each energy had a search for lower electronic states. rev-vdW-DF2's also tested for a magnet, and the other methods have spin only where it found one. In a bond or a structure the slab's atoms are marked (s) and the layer's (l), and z is from the slab's highest atom under the layer alone. Atoms count as bonded within 1.22 times the sum of their covalent radii plus 0.1 Å, and hollows of different stacking aren't told apart. Wavenumbers are with the slab held still, so by the reduced mass the stretch of a bond to one of its atoms is too low, by up to about half where that atom is much the lighter. The layer is held still too, so the stretch of a heavy atom's bond to one of its light atoms can be several times too low. The layer's copies are spectators, and whatever the equation names is added to them. Every structure has that same count, which stay whole on the slab but are arranged anew, and its energy is taken against the layer alone, as its own search arranged it, which needn't be the lowest way. What is added can squeeze the spectators into the rest of a small cell, which can cost more than on a wide face at this coverage. Only a metal atom that is added, bare or in a complex, may bond to spectators, and not if one of its ligands is their like. Any other bond to one counts as another species, and so as another step. Whether such a layer would form, or last at a process's temperature, isn't tested here. Each reactant and product is at its lowest found, in a cell of its own with the whole layer.", "the_layer_alone_in_rev-vdW-DF2": {"copies_by_their_bonds": {"C to 1 Ru (×5); H to 1 Ru": 1}}, "search": "The learned potential PET-MAD began 18 scans and 40 guesses with the bonds half made, tried tops in 64 further arrangements of the spectators, and refined the lowest. DFT tried 3 of its lowest paths, and a lower one may exist. Moves between sites, of the spectators too, are taken to be faster than the step.", "known_errors": ["Against 15 barriers of small molecules on Ru, Rh, Ir and NiAl, derived from measurements (three are those of functionals that match molecular beams, one of them RPBE), the mean absolute error was 0.41 eV (46% of the mean size) in rev-vdW-DF2, 0.50 (55%) in r²SCAN+rVV10, 0.35 (39%) in optB88-vdW and 0.16 (18%) in RPBE. On average rev-vdW-DF2 put the 7 from the gas 0.56 eV (77%) too low, the 5 splittings on the surface 0.29 eV (31%) too low and the 3 recombinations 0.28 eV (22%) too high. In rev-vdW-DF2, 29 differences between them of over 0.2 eV (0.87 on average) were 58% off, and 86% had the right sign. So rev-vdW-DF2 missed our pass mark (0.2 eV and 25%, with differences under 50% off and 85% right in sign). RPBE met it. Trends between faces are barely tested. No measured case had a halogen, a precursor or a large ligand, or was on Mo or a silicide.", "That check is of clean faces. Among spectators only two values were checked, water's binding among O on Ru and CO's barrier to burning among O on Rh (with 0.44 of a layer, against the measured 0.5), and the mean absolute error was 0.18 eV (20% of the mean size) in rev-vdW-DF2, 0.33 (37%) in r²SCAN+rVV10, 0.18 (21%) in optB88-vdW and 0.27 (30%) in RPBE. These are too few for a pass.", "A lower arrangement may exist. A fragment that is no step's reactant has seldom had such a start.", "Of 161 random states and tops on covered faces, a search twice as long from another seed found one lower by over 0.1 eV for 29 (18%), by 1.12 eV at most, and only a higher one for 25. It found one for 1 of the 2 that had none.", "In 14 random cases with no spin in the narrower cells, VASP's r²SCAN+rVV10 gave the saddles' heights over their two ends within 0.008 eV of this program's on average (1.0% of their mean size), and 0.04 eV at worst."], "outcome": "The top is a saddle that was converged on DFT's forces, with a negative curvature along its mode. DFT relaxations from its two sides gave the structures before and after it. Those could stop at 0.05 eV/Å, so either may be a shelf and no true minimum.", "top_above_the_reactants_eV": {"covered": {"rev-vdW-DF2": 0.65, "r²SCAN+rVV10": 0.7, "optB88-vdW": 0.7, "RPBE": 0.8, "range": "0.15 eV, 21% of their mean size (0.05 eV without RPBE)"}, "clean": {"rev-vdW-DF2": 0.7, "r²SCAN+rVV10": 0.75, "optB88-vdW": 0.75, "RPBE": 0.87}}, "top_above_the_free_molecule_eV": {"covered": {"rev-vdW-DF2": -0.2, "r²SCAN+rVV10": -0.33, "optB88-vdW": -0.24, "RPBE": 0.91, "range": "1.24 eV, 295% of their mean size (0.13 eV without RPBE)", "signs": "differ, but only by RPBE's"}, "clean": {"rev-vdW-DF2": -0.22, "r²SCAN+rVV10": -0.36, "optB88-vdW": -0.22, "RPBE": 0.84}}, "rise_of_the_top_from_the_clean_face_eV": {"rev-vdW-DF2": 0.02, "r²SCAN+rVV10": 0.03, "optB88-vdW": -0.02, "RPBE": 0.06, "range": "0.08 eV, of values near zero (0.05 eV without RPBE)", "signs": "too near zero to tell"}, "rates": {"about": "By transition-state theory, at kT/h over the highest in free energy of the top and the two sides, with no tunnelling, diffusion or count of equivalent paths. Where two fragments meet, a constant is per site, and is to be multiplied by both coverages. The adsorbate's atoms vibrate harmonically on a rigid slab, with imaginary modes and those under 50 cm⁻¹ raised to that, which understates the entropy of what is loosely bound. They leave out the layer's own vibrations and the entropy of its arrangements. The products apart have no energy here, so no rise to them is counted.", "°C": [200, 300, 400], "forward": {"rev-vdW-DF2_zero_point_change_to_the_top_eV": -0.24, "rev-vdW-DF2_prefactor_over_the_top_at_300_°C_per_s": "4.1e+12", "log10_rate_constant_per_s": {"rev-vdW-DF2": [8.2, 9.0, 9.6], "r²SCAN+rVV10": [7.7, 8.6, 9.2], "optB88-vdW": [7.7, 8.6, 9.3], "RPBE": [6.6, 7.7, 8.5], "range": [1.6, 1.3, 1.1], "range_without_RPBE": [0.5, 0.4, 0.4]}}, "from_the_gas": {"about": "Of an ideal gas that is trapped at every collision, and then either leaves or takes this step, on 15 sites a nm². It assumes a free way to where the path begins, which may be a ready hole in the layer, so the real chance may be orders of magnitude lower.", "collisions_per_site_and_s_at_10_Pa": [10000.0, 9500.0, 8700.0], "log10_chance_per_collision_if_the_way_in_is_free": {"rev-vdW-DF2": [-0.3, -0.6, -0.9], "r²SCAN+rVV10": [0.0, -0.1, -0.3], "optB88-vdW": [-0.1, -0.4, -0.7], "RPBE": [-11.7, -10.3, -9.2], "range": [11.7, 10.2, 8.9], "range_without_RPBE": [0.3, 0.5, 0.6]}}}, "in_rev-vdW-DF2": {"apart": {"CH3CH(CH3)OH*": "O to 1 Ru", "H*": "H to 3 Ru"}, "along_the_path": {"before": {"eV_against_the_top_on_the_structures_mesh": -0.64, "parting_O11–H12_Å": 0.98, "bonded": "O to 1 Ru"}, "top": {"eV_against_the_top_on_the_structures_mesh": 0.0, "parting_O11–H12_Å": 1.42, "bonded": "O to 1 Ru; H to 1 Ru"}, "after": {"eV_against_the_top_on_the_structures_mesh": -1.14, "parting_O11–H12_Å": 3.12, "bonded": "O to 3 Ru; H to 3 Ru"}}, "at_the_top": {"bonds_to_the_slab_Å": {"O11–Ru(s)": [2.13], "H12–Ru(s)": [1.96]}, "own_bonds_Å": {"C1–C5": 1.52, "C5–C7": 1.52, "C5–O11": 1.43}, "bader_charge_e": -0.37, "bader_charges_e": {"C1": 0.02, "C5": 0.5, "C7": 0.02, "O11": -0.96}, "work_function_eV": {"the_layer_alone": 4.25, "with_it": 4.09}, "wavenumbers_cm-1": "1176i 52 55 89 129 170 215 227 279 382 427 526 606 808 837 886 906 916 1074 1111 1141 1249 1273 1335 1351 1407 1417 1428 1438 2471 2885 2930 2966 3000 3001 3013", "to_the_nearest_spectators_Å": ["O11–H(l) 3.06"], "structure_Å": "C1 0.00 0.00 3.81; H2 -0.42 0.74 4.51; H3 0.34 -0.88 4.39; H4 0.87 0.44 3.31; C5 -1.05 -0.39 2.79; H6 -0.57 -1.15 2.08; C7 -2.28 -1.06 3.39; H8 -3.00 -1.34 2.60; H9 -2.00 -1.97 3.94; H10 -2.78 -0.36 4.08; O11 -1.44 0.76 2.05; H12 -0.38 1.28 1.26; Ru(s) -1.85 0.59 -0.03; Ru(s) 0.92 0.61 -0.05; H(l) -3.75 2.71 2.57"}}, "notes": ["Some of the clean face's values are from a cell of another width.", "In RPBE the reactant lies above the free molecule at this structure, so barriers and rates from that state mean little there."], "doubts": ["The barrier to getting through the layer from the gas has no estimate here, and may be what limits this step."], "run_times": ["a search for a fragment's layers with the learned potential PET-MAD (244 atoms): 3,726 s on 16 vCPUs (AMD EPYC).", "anneals by molecular dynamics, and relaxations with a learned potential, and not DFT (124 atoms): 136 s on one shared H100.", "relaxations with a learned potential, and not DFT (124 atoms): 2 s on one shared H100.", "rev-vdW-DF2 relaxation of a slab in our DFT code, 5 runs (124 atoms): 252 to 509 s each on 16 vCPUs (AMD EPYC).", "a run of our DFT code that needed more memory (124 atoms): 637 s on 16 vCPUs (AMD EPYC).", "rev-vdW-DF2 single point on a slab in our DFT code, with a search for lower electronic states (124 atoms): 344 s on 32 vCPUs (AMD EPYC).", "a search for a fragment's poses with the learned potential PET-MAD (112 atoms): 652 s on 16 vCPUs (Intel Xeon).", "a search for a step's saddles with the learned potential PET-MAD, 2 runs (112 to 136 atoms): 741 to 3,167 s each on 16 vCPUs (AMD EPYC, Intel Xeon).", "a search for a fragment's poses among spectators with the learned potential PET-MAD (136 atoms): 696 s on 16 vCPUs (AMD EPYC).", "rev-vdW-DF2 search for a saddle and its ends in our DFT code, with the learned potential PET-MAD choosing the steps (136 atoms): 4,883 s on 16 vCPUs (Intel Xeon).", "r²SCAN+rVV10 single point on a slab in our DFT code, with a search for lower electronic states, 2 runs (124 to 136 atoms): 345 to 411 s each on 16 vCPUs (AMD EPYC).", "optB88-vdW single point on a slab in our DFT code, with a search for lower electronic states, 2 runs (124 to 136 atoms): 95 to 366 s each on 16 vCPUs (AMD EPYC, Intel Xeon).", "RPBE single point on a slab in our DFT code, with a search for lower electronic states, 2 runs (124 to 136 atoms): 77 to 279 s each on 16 vCPUs (AMD EPYC, Intel Xeon).", "rev-vdW-DF2 single point on a slab in our DFT code, with a search for lower electronic states, 2 runs (124 to 136 atoms): 85 to 2,071 s each on 16 vCPUs (AMD EPYC, Intel Xeon).", "rev-vdW-DF2 force constants of an adsorbate by finite differences in our DFT code, 2 runs (136 atoms): 2,604 to 3,886 s each on 16 vCPUs (Intel Xeon)."]}